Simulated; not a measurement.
{"formula": "Bi3MoO7", "space_group": "C2", "property": "magnetic ground state among collinear orders", "method": {"name": "r²SCAN+U (U = 2.7 eV on Mo)", "program": "dft", "known_error": "On oxides and halides with a U in our tests, it told rightly whether a magnet has a net moment or is an antiferromagnet in 158 of 184, missed measured ordered moments by 0.3 μB on average, and gave an order to 10 of 11 that really have none. Its competing phases and elements may have used one too. Put on one zero, their energies agreed within 0.13 meV per atom in nine of ten, but about one magnetic run in fifty ended in another state."}, "notes": ["The moments are spins alone, and a site's is that within a sphere whose radius is about 0.4 of its atom's shortest bond. That holds only a third to three quarters of a 4d or 5d ion's spin.", "A label such as O7 counts that element's sites, in the structure's order.", "The values with spin–orbit coupling rest on a further run, with no atom moved and the spins started along c. All the others leave it out.", "The gap in r²SCAN+U may be too narrow, but a U on Mo or W can also open a gap in a crystal that is really a metal.", "A U can give moments to a compound with one d electron that really has none, as it does the metal SrVO₃, and VO₂, whose ions really pair.", "With a U, an order of the d orbitals can distort a crystal far more than it really does."], "caution": "Some of these results are doubtful; see the notes after them.", "structure": {"cell": {"a": 7.772, "b": 11.032, "c": 7.622, "beta": 90.99}, "sites": [["Bi", "4c", 0.0493, 0, 0.2486], ["Bi", "4c", 0.2315, 0.2634, 0.0232], ["Bi", "4c", 0.2387, 0.7425, 0.4916], ["Mo", "4c", 0.0058, 0.492, 0.2511], ["O", "2a", 0, 0.1528, 0], ["O", "2a", 0, 0.4195, 0], ["O", "2a", 0, 0.8916, 0], ["O", "2b", 0, 0.1604, 0.5], ["O", "2b", 0, 0.5274, 0.5], ["O", "2b", 0, 0.8765, 0.5], ["O", "4c", 0.1532, 0.6078, 0.1944], ["O", "4c", 0.1654, 0.354, 0.2905], ["O", "4c", 0.2035, 0.6088, 0.7796], ["O", "4c", 0.2082, 0.377, 0.7212]], "relaxed_in": "r²SCAN+U (U = 2.7 eV on Mo)", "starting_structure": "a calculated one from the Alexandria database"}, "values": {"magnetic_order": "antiferromagnetic", "kind_of_order_is_decided_in_this_method": true, "net_moment_μB_per_formula_unit": 0.0, "site_moments_μB": {"Mo": [0.48, -0.48], "O7": [0.05, -0.05]}, "with_spin_orbit": {"sizes_of_spin_moments_μB": {"Mo": 0.48}}, "without_it_on_the_same_k_points": {"sizes_of_spin_moments_μB": {"Mo": 0.48}}, "list_of_orders": [{"order": "the ground state's order (spins opposed in none of the Mo–Mo pairs at 3.80 Å, all at 3.83 Å and none at 6.75 Å)", "energy_meV_per_magnetic_atom": -3.7}, {"order": "spins opposed in none of the Mo–Mo pairs at 3.80 Å, all at 3.83 Å and all at 6.75 Å", "energy_meV_per_magnetic_atom": -2.8}, {"order": "parallel spins", "energy_meV_per_magnetic_atom": 0}, {"order": "spins opposed in none of the Mo–Mo pairs at 3.80 Å, none at 3.83 Å and all at 6.75 Å", "energy_meV_per_magnetic_atom": 2.2}, {"order": "spins opposed in all of the Mo–Mo pairs at 3.80 Å, all at 3.83 Å and all at 6.75 Å", "energy_meV_per_magnetic_atom": 20}]}, "ground_state": {"method": "r²SCAN+U", "program": "dft", "energy_above_hull_meV_per_atom": 31}, "notes_on_the_results": {"notes": ["By their coarse meshes of k-points, the list's energies can be several meV off.", "The crystal's relaxation began in space group C222_1 with 22 atoms in the primitive cell, and didn't keep that symmetry.", "Started from a learned potential's guess instead, DFT relaxes the crystal into another form, with space group P1 and 14.87 Å³ per atom, which is 3 meV per atom lower. That form is antiferromagnetic, with moments of up to 0.50 μB within atomic spheres.", "Spins are parallel out to 3.80 Å, and opposed in all of the Mo–Mo pairs at 3.83 Å. The spins form (001) layers 3.8 Å apart, two up and two down. The pairs that O bridges at over 140° are Mo–O–Mo at 3.80 Å (157°), all parallel.", "This is the lowest state found from nine collinear starts. The list's distances and energies, per Mo, are from rougher runs with fewer k-points, on the structure relaxed from parallel spins. With the full k-points, and relaxed only where that promised a gain, this state lies 3.9 meV per Mo below parallel spins. Relaxing this order promised next to no gain, so its structure is the one to which the parallel start relaxed. The list leaves out further states, from +22 up.", "The electrons with a U may settle in several states, and this is the lowest that a search found in this cell. The orbitals with a U have less symmetry than the starting structure, and the atoms were free to follow."]}}